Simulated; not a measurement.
{"formula": "Ag3PO4", "space_group": "Pmn2_1", "property": "band gap", "method": {"name": "HSE06, without phonons or spin–orbit coupling, but for the values that name the coupling", "program": "dft", "known_error": "In our tests on 80 compounds of Cu or Ag, HSE06 missed the measured gap by 0.35 eV on average, and was usually too narrow."}, "notes": ["Coordinates of k are in the reciprocal axes of the conventional cell."], "caution": "The crystal's structure or ground state is in some doubt; see the notes after the results.", "structure": {"cell": {"a": 6.976, "b": 5.809, "c": 5.454}, "sites": [["Ag", "2a", 0, 0.1972, 0], ["Ag", "4b", 0.2304, 0.615, 0.0356], ["P", "2a", 0, 0.8699, 0.5082], ["O", "2a", 0, 0.1296, 0.5685], ["O", "2a", 0, 0.8379, 0.2267], ["O", "4b", 0.1802, 0.7562, 0.6219]], "relaxed_in": "r²SCAN", "starting_structure": "a calculated one from the Alexandria database"}, "values": {"band_gap_eV": 1.82, "gap_type": "indirect", "valence_top_at": "zone-boundary point k = (0.5, 0.5, 0)", "conduction_bottom_at": "Γ", "least_direct_gap_eV": 2.4, "least_direct_gap_at": "Γ", "band_gap_with_spin_orbit_eV": 1.78}, "ground_state": {"method": "r²SCAN", "program": "dft", "energy_above_hull_meV_per_atom": 24, "band_gap_eV": 0.69, "magnetic_order": "none"}, "notes_on_the_results": {"notes": ["The gap with spin–orbit coupling is HSE06's, less the 0.04 eV that the coupling takes from the gap in r²SCAN on this structure.", "The remaining notes are on the crystal's structure and ground state.", "The crystal lies 24 meV per atom above another structure of this formula, one built by analogy with a form of Ag₃VO₄, in space group C2/c.", "Another structure of this formula, a measured one (COD 1007043) in space group P-43n, lies 12 meV per atom below the crystal."]}, "run_times": {"this_property": ["HSE06 single point with band energies (16 atoms, 90 k-points, bands at 7 k-points): 66 s on 16 vCPUs (AMD EPYC).", "r²SCAN+SOC single point with band energies (16 atoms, 72 k-points, with a search for the band edges over many further k-points): 63 s on 16 vCPUs (AMD EPYC).", "Together these used 34 vCPU-minutes.", "Of these, the runs added for a study of the band edges with spin–orbit coupling (methods run: r²SCAN+SOC) used 17 vCPU-minutes.", "A calculation may also rest on runs that weren't added for it."]}}